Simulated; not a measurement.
{"formula": "Sc2SnS", "space_group": "R3m", "property": "orbital make-up of the electronic states", "method": {"name": "r²SCAN, with Löwdin's projections of the states", "program": "our DFT code", "known_error": "In our tests on 61 crystals, our DFT code and VASP agreed within 0.05 eV on a centre and 1 point on a share nine times in ten, but another choice of orbitals often changes a share by 10 to 60% of itself, and typically moves a centre by 0.1 eV, or by 0.3 for an early metal's d and 0.7 for a metal's p."}, "notes": ["Our DFT code projects the states on free atoms' orbitals, made orthogonal by Löwdin's method, and our own script averages over energy, so counts and shares are approximate.", "A shell's centre is the mean energy of the middle 80% of its filled states, over all its element's atoms, and its marks are the means around their 10% and 90% points. Its count includes its share of the bonds, so a formally empty shell has one too.", "Energies are from the Fermi level, and states are counted down to −17 eV. A shell may have gaps between its marks, so its centre is a mean and needn't be a level. Weight in a distant band can pull a mark far out, and the centre too.", "Densities of states are of both spins, and are converged to about 5%, except beside narrow peaks and in dips. Those at the Fermi level are averaged over about 0.1 eV, so beside a steep edge they take in its tail.", "The rest of the states lies in shells that aren't named, such as most elements' outer s, or in no orbital, as between the atoms. Most metals' empty p shells aren't projected on, so their neighbours' counts and shares take in part of that weight.", "The d shell of Sc is wide enough to take in part of the neighbours' states, so its weight in the filled states and at the Fermi level can be too high.", "These states are calculated without spin–orbit coupling, which would split Sn 5p."], "values": {"filled_shells": {"Sc 3d": {"electrons_per_atom": 2.0, "centre_eV": -2.52, "lower_mark_eV": -7.6, "upper_mark_eV": -0.2}, "Sn 5s": {"electrons_per_atom": 1.5, "centre_eV": -7.43, "lower_mark_eV": -9.2, "upper_mark_eV": -4.4}, "Sn 5p": {"electrons_per_atom": 2.9, "centre_eV": -2.5, "lower_mark_eV": -5.7, "upper_mark_eV": -1.0}, "S 3p": {"electrons_per_atom": 4.7, "centre_eV": -5.54, "lower_mark_eV": -6.7, "upper_mark_eV": -4.4}}, "states_at_the_fermi_level_per_eV_per_atom": 0.56, "mean_states_per_eV_per_atom_in_ranges_from_the_fermi_level": {"−1.5 to 0 eV": 0.42, "−0.3 to 0 eV": 0.54, "0 to 0.3 eV": 0.53, "0 to 1.5 eV": 0.73}, "shares_at_the_fermi_level_percent": {"Sc 3d": 76, "Sn 5p": 12, "S 3p": 1, "Sn 5s": 1, "the rest": 10}, "states_at_the_fermi_level_per_eV_per_atom_of_its_element": {"Sc 3d": 0.86, "Sn 5s": 0.018, "Sn 5p": 0.27, "S 3p": 0.031}}, "structure": {"cell": {"a": 3.559, "c": 22.667}, "sites": [["Sc", "3a", 0, 0, 0], ["Sc", "3a", 0, 0, 0.201], ["Sn", "3a", 0, 0, 0.433], ["S", "3a", 0, 0, 0.6015]], "relaxed_in": "r²SCAN", "starting_structure": "a calculated one from the Alexandria database"}, "ground_state": {"method": "r²SCAN", "program": "our DFT code", "energy_above_hull_meV_per_atom": 79, "magnetic_order": "none"}, "notes_on_the_results": {"notes": ["Within 1.5 eV of the Fermi level the density of states, per eV and atom and averaged over about 0.1 eV, is highest (1.16) at +1.25 eV. Within 1.5 eV of the Fermi level it is lowest (0.18) at −1.40 eV."]}, "run_times": {"this_property": ["Our DFT code, r²SCAN single point with density of states (4 atoms, 12×12×12 k-mesh, 21×21×21 k-mesh for the density of states): 20 s on 16 vCPUs (AMD EPYC)."]}}